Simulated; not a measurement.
{"property": "core-level binding energies and their shifts (XPS)", "surface": "β-Si₃N₄(0001) with 6.0 NH₂ and 6.0 NH per nm²", "species": "What this step leaves on the surface.", "step": "Ligand's substitution by a radical, on β-Si₃N₄(0001) with 6.0 NH₂ and 6.0 NH per nm²: first SiH₂(NHtBu)₂ binds at N–H and loses NHtBu as tBuNH₂; and in this step the radical NH₂ replaces the grafted group's H, which leaves as a radical", "equation": "N–SiH₂(NHtBu)* + NH₂ → N–SiH(NH₂)(NHtBu)* + H", "notation": "A star marks what is bound to the surface. The atoms before a grafted atom count the surface's hydrogens that its ligands have taken, and it may be bonded to more. NHtBu is tert-butylamido.", "molecules": ["SiH₂(NHtBu)₂, bis(tert-butylamino)silane (BTBAS)", "NH₂, amino radical"], "structure_from": "r²SCAN+rVV10 in our DFT code relaxed it, after a search with a learned potential. In that functional the step's energy is -0.71 eV, where a negative one is downhill. That doesn't show that the step occurs, and the product may have lower forms.", "series": ["Core levels after a step on β-Si₃N₄(0001) with 6.0 NH₂ and 6.0 NH per nm²: first SiH₂(NHtBu)₂ binds at N–H and loses NHtBu as tBuNH₂; and in this step the radical NH₂ replaces the grafted group's L, which leaves as a radical, changing which ligand L reacts", "Core levels after a step on β-Si₃N₄(0001) with 6.0 NH₂ and 6.0 NH per nm²: first SiH₂(NHtBu)₂ binds at N–H and loses NHtBu as tBuNH₂; and in this step the radical R replaces the grafted group's H, which leaves as a radical, changing the radical R"], "slab": "The slab was cut from the bulk crystal, with five atomic planes. Its lowest layers are held at the bulk's places, and their cut bonds are capped with H. Its top was annealed with the learned potential PET-MAD-S 1.6, and r²SCAN+rVV10 then chose among several forms. Here its cell has 46 Si, 71 N, 57 H and 4 C in all, on 1.50 nm², which makes 0.67 of the added species per nm². The crystal's own narrow channels run straight through the slab, to its held back.", "definition": "A binding energy is the energy that takes one electron out of that atom's core shell, with the other electrons relaxed and the nuclei held, as in the main line of an X-ray photoelectron spectrum (XPS). It counts from the clean face's vacuum level, with the substrate's own lines held where they are on the clean face, as spectra are aligned in practice. A measured spectrum counts from the sample's Fermi level, and so lies several eV lower, so it's the distances between the lines here, the substrate's included, that compare with one. A shift is this line less the other, so that a positive one is a higher binding energy. Its initial-state part is the change in the depth of the shell's Kohn–Sham level without a hole, and its final-state part is the rest, which is negative where the hole is better screened. Satellites, multiplets and vibrations are left out.", "method": "Plane-wave PAW DFT in VASP 6.6.1, in r²SCAN, HSE06 and PBEsol, all on that one structure, with a cutoff of 450 eV, real-space projectors, Gaussian smearing of 0.05 eV, the Γ point, and the Coulomb kernel cut off across the vacuum. The PAW files are Si_GW, N_GW, H and C. Each energy is the difference of two self-consistent total energies, with and without the hole (ΔSCF). The hole is spherical and has no spin, and the rest of the core is frozen. The runs have no spin. The electron leaves the slab. Our own classical correction turns the thin slab, with a hole in every cell, into a thick solid with one hole. It treats the hole as a charge in a layered dielectric (after Komsa and Pasquarello, Phys. Rev. Lett. 110, 095505, 2013), whose permittivity is the slab's own answer to a field in r²SCAN. With a hole the bands' fillings are held, with few or no empty bands, so VASP's warnings of too few bands and of their order are expected. The energy is minimised until a step gains under 3 meV, or for at most 16 steps (twice, if those still gain over 30), in PBEsol from the ground state's orbitals, and then in each other functional from the last one's. That aims at the state which grows out of the ground state, though where the hole pulls an empty level down, electrons can drift into it. Charges are Bader's, from critic2, and count the hole's own. They're only a rough guide to a shift, since a hole makes its atom's basin swell, and the border between two atoms of one element moves easily. So a species' gain of Bader electrons overstates what the hole draws from the slab, most of all where its atom is bonded to the surface. A bond here is a distance within about 0.4 Å of the sum of two covalent radii. For H that is 0.3 Å, so a line's fragment may be named without an H that bridges to the surface.", "scale": "The calculation gives only differences, so each functional is made to match one measured line of each element, which no shift depends on: Si 2p3/2 at 107.1 eV in SiH4 gas (our estimate from the 107.3 eV that Ozaki et al., 2016 give for Si 2p, which we take for the doublet's centre); N 1s at 405.52 eV in NH3 gas (as given by Jana and Herbert, 2023); C 1s at 290.84 eV in CH4 gas (as given by Wang and Chong, 2025).", "known_errors": "Our lab check was on OH, water and small molecules on oxides, half of them on TiO₂. r²SCAN missed 14 measured shifts between two lines of one element in one sample by 0.30 eV on average, or 11% of their mean size (HSE06 by 0.31 eV and PBEsol by 0.29 eV), and by 1.1 at most, and had the right sign in 14 of the 14 of 0.2 eV or more. It missed 4 distances between lines of unlike elements by 0.34 eV on average, or 0.16% (HSE06 by 0.26 eV and PBEsol by 0.53 eV), and by 0.5 at most. That met our own marks. It had no case like this one, with such a species on this sort of substrate, so these values' errors may be larger. On the molecules by which we chose the PAW files, r²SCAN's shifts differed on average from those of all-electron PySCF, whose whole core relaxes, by 0.18 eV for Si (7%; 6 molecules; 0.11 eV in the final-state part alone), 0.04 eV for N (1%; 8 molecules; 0.02 eV in the final-state part alone) and 0.05 eV for C (1%; 10 molecules; 0.03 eV in the final-state part alone). In tests on a few insulators and semiconductors, a line moved by 0.03 eV on average and 0.16 at most with the holes twice as far apart, at the same coverage (21 holes, in PBEsol); by 0.03 eV on average and 0.10 at most with a thicker slab (9 holes, in PBEsol); by 0.01 eV on average and 0.08 at most with a finer k-mesh (15 holes, in PBEsol); by 0.03 eV on average and 0.13 at most with a cutoff of 600 eV and exact projectors (9 holes, in r²SCAN). Between our thin slabs of one compound, the distance of the substrate's own lines from each other varies by up to about 0.4 eV (0.7 in SrTiO₃). No shift of a surface species from a free molecule was checked against measurements, and such a one also has the error of the face's vacuum level. The lines are for this coverage, and include the field of the species in the other cells. In three PBEsol tests outside metals, a quarter of the coverage moved a line by 0.14 to 0.37 eV, or 14 to 27% of the species' change to the vacuum level. A line also depends on its structure: bonds 0.02 Å shorter moved one molecule's Hf 4f by 0.22 eV.", "substrate": {"about": "Its own lines are of a hole on one atom near the clean slab's middle, which is only 4 Å under its outermost atoms, moved by their initial-state shifts to the mean of that element's atoms there.", "binding_energy_eV": {"Si 2p3/2": {"r²SCAN": 104.67, "HSE06": 104.68, "PBEsol": 104.55}, "N 1s": {"r²SCAN": 400.42, "HSE06": 400.44, "PBEsol": 400.55}}, "standard_deviation_of_those_atoms'_levels_in_r²SCAN_eV": {"Si": 0.05, "N": 0.1}, "electronic_permittivity_in_the_slab's_middle_in_r²SCAN": 4.1, "change_of_the_vacuum_level_from_the_clean_face's_in_r²SCAN_eV": 0.12}, "lines": [{"line": "Si 2p3/2", "atom": "Si1", "which_is": "Si in C4H13N2Si, bonded to H and 2 N, and to N of the surface", "atoms_like_it_with_itself": 1, "bond_lengths_ang": {"H": [1.49], "N": [1.72, 1.74], "surface N": [1.71]}, "height_over_the_clean_face's_outermost_heavy_atom_ang": 1.6, "binding_energy_eV": {"r²SCAN": 105.12, "HSE06": 105.13, "PBEsol": 105.02}, "shifts": [{"from": "the substrate's own line", "eV": {"r²SCAN": 0.45, "HSE06": 0.46, "PBEsol": 0.47}, "initial-state_part_in_r²SCAN_eV": -0.09, "final-state_part_in_r²SCAN_eV": 0.54}, {"from": "free SiH2(NHtBu)2's Si bonded to 2 H and 2 N", "eV": {"r²SCAN": -1.15, "HSE06": -1.17, "PBEsol": -1.2}, "initial-state_part_in_r²SCAN_eV": -0.25, "final-state_part_in_r²SCAN_eV": -0.9}], "in_r²SCAN": {"bader_charge_without_and_with_the_hole_e": [2.99, 2.78], "species'_gain_of_bader_electrons_with_the_hole": 0.33, "correction_for_the_hole's_images_already_included_eV": 2.38}}, {"line": "N 1s", "atom": "N2", "which_is": "N in C4H13N2Si, bonded to H, C and Si", "atoms_like_it_with_itself": 1, "bond_lengths_ang": {"H": [1.02], "C": [1.47], "Si": [1.72]}, "hydrogen_bonds": ["donated to N, 2.19 Å from the H"], "height_over_the_clean_face's_outermost_heavy_atom_ang": 1.9, "binding_energy_eV": {"r²SCAN": 401.96, "HSE06": 401.99, "PBEsol": 402.04}, "shifts": [{"from": "the substrate's own line", "eV": {"r²SCAN": 1.54, "HSE06": 1.55, "PBEsol": 1.49}, "initial-state_part_in_r²SCAN_eV": 0.83, "final-state_part_in_r²SCAN_eV": 0.71}, {"from": "free SiH2(NHtBu)2's N bonded to H, C and Si", "eV": {"r²SCAN": -1.6, "HSE06": -1.57, "PBEsol": -1.62}, "initial-state_part_in_r²SCAN_eV": -0.61, "final-state_part_in_r²SCAN_eV": -0.99}], "in_r²SCAN": {"bader_charge_without_and_with_the_hole_e": [-1.6, -1.38], "species'_gain_of_bader_electrons_with_the_hole": 0.14, "correction_for_the_hole's_images_already_included_eV": 2.44}}, {"line": "C 1s", "atom": "C3", "which_is": "C in C4H13N2Si, bonded to N and 3 C", "atoms_like_it_with_itself": 1, "bond_lengths_ang": {"N": [1.47], "C": [1.53, 1.53, 1.54]}, "height_over_the_clean_face's_outermost_heavy_atom_ang": 3.1, "binding_energy_eV": {"r²SCAN": 290.3, "HSE06": 290.36, "PBEsol": 290.37}, "shifts": [{"from": "free SiH2(NHtBu)2's C bonded to N and 3 C", "eV": {"r²SCAN": -1.11, "HSE06": -1.11, "PBEsol": -1.14}, "initial-state_part_in_r²SCAN_eV": -0.33, "final-state_part_in_r²SCAN_eV": -0.78}], "in_r²SCAN": {"bader_charge_without_and_with_the_hole_e": [0.45, -0.68], "species'_gain_of_bader_electrons_with_the_hole": 0.11, "correction_for_the_hole's_images_already_included_eV": 2.58}}, {"line": "N 1s", "atom": "N4", "which_is": "N in C4H13N2Si, bonded to 2 H and Si", "atoms_like_it_with_itself": 1, "bond_lengths_ang": {"H": [1.01, 1.01], "Si": [1.74]}, "hydrogen_bonds": ["accepted from N, 2.34 Å from the H"], "height_over_the_clean_face's_outermost_heavy_atom_ang": 2.2, "binding_energy_eV": {"r²SCAN": 402.78, "HSE06": 402.78, "PBEsol": 402.77}, "shifts": [{"from": "the substrate's own line", "eV": {"r²SCAN": 2.36, "HSE06": 2.34, "PBEsol": 2.22}, "initial-state_part_in_r²SCAN_eV": 1.11, "final-state_part_in_r²SCAN_eV": 1.25}, {"from": "free NH3's N bonded to 3 H", "eV": {"r²SCAN": -2.74, "HSE06": -2.74, "PBEsol": -2.75}, "initial-state_part_in_r²SCAN_eV": -0.61, "final-state_part_in_r²SCAN_eV": -2.13}], "in_r²SCAN": {"bader_charge_without_and_with_the_hole_e": [-1.61, -1.39], "species'_gain_of_bader_electrons_with_the_hole": 0.12, "correction_for_the_hole's_images_already_included_eV": 2.44}}, {"line": "C 1s", "atom": "C5", "which_is": "C in C4H13N2Si, bonded to 3 H and C", "atoms_like_it_with_itself": 3, "bond_lengths_ang": {"H": [1.09, 1.09, 1.09], "C": [1.53]}, "height_over_the_clean_face's_outermost_heavy_atom_ang": 3.7, "binding_energy_eV": {"r²SCAN": 289.1, "HSE06": 289.12, "PBEsol": 289.1}, "shifts": [{"from": "free SiH2(NHtBu)2's C bonded to 3 H and C", "eV": {"r²SCAN": -1.06, "HSE06": -1.06, "PBEsol": -1.08}, "initial-state_part_in_r²SCAN_eV": -0.35, "final-state_part_in_r²SCAN_eV": -0.71}], "in_r²SCAN": {"bader_charge_without_and_with_the_hole_e": [0.05, -1.09], "species'_gain_of_bader_electrons_with_the_hole": 0.08, "range_of_the_like_atoms'_initial-state_shifts_from_this_one_eV": [-0.04, 0.13], "correction_for_the_hole's_images_already_included_eV": 2.64}}, {"line": "N 1s", "atom": "N6", "which_is": "surface N bonded to H and Si, and to Si of the species", "atoms_like_it_with_itself": 1, "bond_lengths_ang": {"H": [1.02], "Si": [1.73], "species Si": [1.71]}, "hydrogen_bonds": ["accepted from N, 2.36 Å from the H", "donated to N, 1.97 Å from the H"], "height_over_the_clean_face's_outermost_heavy_atom_ang": 0.0, "binding_energy_eV": {"r²SCAN": 401.19, "HSE06": 401.2, "PBEsol": 401.28}, "shifts": [{"from": "the substrate's own line", "eV": {"r²SCAN": 0.77, "HSE06": 0.77, "PBEsol": 0.73}, "initial-state_part_in_r²SCAN_eV": 0.31, "final-state_part_in_r²SCAN_eV": 0.46}], "in_r²SCAN": {"bader_charge_without_and_with_the_hole_e": [-2.02, -1.59], "correction_for_the_hole's_images_already_included_eV": 2.19}}], "agreement_of_the_functionals": {"shifts_whose_sign_they_agree_on": 9, "shifts_whose_sign_they_disagree_on": 0, "their_mean_span": "0.05 eV, or 3% of the shifts' mean size"}, "clean_face's_top_atoms'_binding_energies_in_r²SCAN_eV": ["N bonded to 2 H and Si, 0.0 Å deep: 402.16", "Si bonded to 4 N, 1.4 Å deep: 104.83", "N bonded to H and 2 Si, 1.5 Å deep: 400.95", "N bonded to 3 Si, 1.2 Å deep: 400.59", "Si bonded to 4 N, 2.9 Å deep: 104.71", "N bonded to 3 Si, 2.9 Å deep: 400.64"], "structure": {"about": "In Å, with z along the outward normal. The atoms with lines are numbered, and the rest of the species and the slab's nearest atoms follow.", "cell_ang": [[13.158, 0.0, 0.0], [-6.579, 11.395, 0.0], [0.0, 0.0, 24.0]], "atoms": ["Si1 0.00 0.00 0.00", "N2 -1.49 0.82 0.24", "C3 -2.28 1.00 1.47", "N4 1.32 1.01 0.51", "C5 -2.68 -0.36 2.04", "N6 0.27 -0.42 -1.64", "H -0.06 -1.28 0.76", "C -1.48 1.78 2.53", "C -3.53 1.80 1.10", "H -2.09 1.98 3.42", "H -0.61 1.21 2.85", "H -1.15 2.74 2.13", "H -4.10 1.27 0.33", "H -4.17 1.94 1.98", "H -3.27 2.78 0.71", "H -3.31 -0.23 2.92", "H -1.80 -0.94 2.33", "H -3.23 -0.93 1.29", "H -1.63 1.61 -0.39", "H 1.25 1.45 1.41", "H 2.25 0.61 0.41", "H 0.11 -1.41 -1.82", "Si -0.19 0.47 -3.05", "H -0.94 3.51 -0.79", "H -2.27 1.28 -2.42", "N -1.54 3.42 -1.61", "H 2.17 2.76 -0.80", "H 2.43 0.07 -2.44", "H -4.50 -0.91 -0.81", "H -3.02 -0.43 -1.38", "N -3.98 -0.62 -1.63", "N 0.47 2.05 -2.90", "H 1.26 -2.93 -2.48", "N -1.89 0.68 -3.14", "N 0.47 -2.84 -3.13", "H -2.24 4.15 -1.59", "N 0.22 -0.37 -4.51", "H 4.36 0.33 -1.52", "H -5.37 0.93 -2.45", "N 2.83 0.70 -3.13", "H -6.51 2.48 -1.50", "N 2.59 3.17 -1.63", "Si 0.95 -1.94 -4.52", "Si -0.57 3.42 -3.06", "H -4.18 3.86 -2.45"]}, "run_times": ["the ground state of a slab in VASP, in PBEsol and then r²SCAN and then HSE06, with its answer to a field (178 atoms): 1,915 s on 16 vCPUs (AMD EPYC).", "a core hole of a slab in VASP, in PBEsol and then r²SCAN and then HSE06, 6 runs (178 atoms): 775 to 1,251 s each on 16 vCPUs (AMD EPYC, Intel Xeon)."]}